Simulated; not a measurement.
{"formula": "La8RuRhIr2", "space_group": "P2/m", "property": "orbital make-up of the electronic states", "method": {"name": "r²SCAN, with Löwdin's projections of the states", "program": "our DFT code", "known_error": "In our tests on 61 crystals, our DFT code and VASP agreed within 0.05 eV on a centre and 1 point on a share nine times in ten, but another choice of orbitals often changes a share by 10 to 60% of itself, and typically moves a centre by 0.1 eV, or by 0.3 for an early metal's d and 0.7 for a metal's p."}, "notes": ["Our DFT code projects the states on free atoms' orbitals, made orthogonal by Löwdin's method, and our own script averages over energy, so counts and shares are approximate.", "A shell's centre is the mean energy of the middle 80% of its filled states, over all its element's atoms, and its marks are the means around their 10% and 90% points. Its count includes its share of the bonds, so a formally empty shell has one too.", "Energies are from the Fermi level, and states are counted down to −12 eV, or −17 for La 5d. A shell may have gaps between its marks, so its centre is a mean and needn't be a level. Weight in a distant band can pull a mark far out, and the centre too.", "Densities of states are of both spins, and are converged to about 5%, except beside narrow peaks and in dips. Those at the Fermi level are averaged over about 0.1 eV, so beside a steep edge they take in its tail.", "The rest of the states lies in shells that aren't named, such as most elements' outer s, or in no orbital, as between the atoms. Most metals' empty p shells aren't projected on, so their neighbours' counts and shares take in part of that weight.", "The d shell of La is wide enough to take in part of the neighbours' states, so its weight in the filled states and at the Fermi level can be too high.", "The f shell of La is empty in the free atom, so its count is mixed in from other states, and its weight in the filled states and at the Fermi level depends much on the projection.", "These states are calculated without spin–orbit coupling, which would split Ir 5d."], "structure": {"cell": {"a": 6.763, "b": 8.604, "c": 6.815, "beta": 89.96}, "sites": [["La", "2m", 0.2795, 0, 0.3261], ["La", "2n", 0.2829, 0.5, 0.3292], ["La", "4o", 0.2165, 0.2461, 0.8285], ["Ru", "1a", 0, 0, 0], ["Rh", "1b", 0, 0.5, 0], ["Ir", "2l", 0.5, 0.2503, 0.5]], "relaxed_in": "r²SCAN", "starting_structure": "a calculated one from the Alexandria database"}, "values": {"filled_shells": {"La 5d": {"electrons_per_atom": 2.0, "centre_eV": -2.01, "lower_mark_eV": -3.5, "upper_mark_eV": -0.4}, "La 4f": {"electrons_per_atom": 0.2, "centre_eV": -2.2, "lower_mark_eV": -3.2, "upper_mark_eV": -0.4}, "Ru 4d": {"electrons_per_atom": 7.4, "centre_eV": -2.09, "lower_mark_eV": -2.8, "upper_mark_eV": -1.5}, "Rh 4d": {"electrons_per_atom": 8.3, "centre_eV": -2.79, "lower_mark_eV": -3.4, "upper_mark_eV": -2.2}, "Ir 5d": {"electrons_per_atom": 8.0, "centre_eV": -2.97, "lower_mark_eV": -3.5, "upper_mark_eV": -2.2}}, "states_at_the_fermi_level_per_eV_per_atom": 0.76, "mean_states_per_eV_per_atom_in_ranges_from_the_fermi_level": {"−1.5 to 0 eV": 0.63, "−0.3 to 0 eV": 0.63, "0 to 0.3 eV": 0.92, "0 to 1.5 eV": 1.44}, "shares_at_the_fermi_level_percent": {"La 5d": 71, "La 4f": 6, "Ir 5d": 2, "Ru 4d": 2, "Rh 4d": 1, "the rest": 17}, "states_at_the_fermi_level_per_eV_per_atom_of_its_element": {"La 5d": 0.81, "La 4f": 0.074, "Ru 4d": 0.14, "Rh 4d": 0.11, "Ir 5d": 0.11}}, "ground_state": {"method": "r²SCAN", "program": "our DFT code", "energy_above_hull_meV_per_atom": 15, "magnetic_order": "none"}, "notes_on_the_results": {"notes": ["Within 1.5 eV of the Fermi level the density of states, per eV and atom and averaged over about 0.1 eV, is highest (1.83) at +1.00 eV. Within 1.5 eV of the Fermi level it is lowest (0.31) at −0.50 eV."]}, "run_times": {"this_property": ["Our DFT code, r²SCAN single point with density of states (12 atoms, 120 k-points, 800-point k-mesh for the density of states): 77 s on 16 vCPUs (AMD EPYC)."]}}